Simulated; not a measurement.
{"formula": "Cs2GeSe3", "space_group": "C2/m", "property": "relaxed structure and formation energy", "method": {"name": "r²SCAN+rVV10", "program": "dft"}, "notes": ["The hull is built from a list of measured and predicted phases of these elements, in the same method. Most of those were relaxed by a learned potential and then loosely by DFT, which in a few left the potential's cell as it was.", "A label such as Cs1 counts that element's sites, in the structure's order.", "The formation energy is relative to bcc Cs, diamond Ge and trigonal Se.", "The gap in r²SCAN+rVV10 is typically 20 to 30% too narrow, by our tests."], "caution": "Some of these results are doubtful; see the notes after them.", "structure": {"cell": {"a": 14.064, "b": 7.387, "c": 10.24, "beta": 123.51}, "sites": [["Cs", "4i", 0.0847, 0, 0.3615], ["Cs", "4i", 0.2992, 0, 0.1783], ["Ge", "4i", 0.3844, 0, 0.8168], ["Se", "4g", 0, 0.2584, 0], ["Se", "4i", 0.2052, 0, 0.7722], ["Se", "4i", 0.3941, 0, 0.6]], "relaxed_in": "r²SCAN+rVV10", "before_relaxation": {"source": "a calculated one from the Open Quantum Materials Database", "space_group": "P-1", "cell": {"a": 7.525, "b": 8.16, "c": 9.557, "alpha": 86.92, "beta": 67.67, "gamma": 63.35}, "sites": [["Cs", "2i", 0.1202, 0.0664, 0.1784], ["Cs", "2i", 0.2788, 0.3041, 0.6311], ["Ge", "2i", 0.4354, 0.4469, 0.1797], ["Se", "2i", 0.2224, 0.6749, 0.393], ["Se", "2i", 0.2554, 0.5091, 0.9991], ["Se", "2i", 0.4423, 0.8619, 0.7769]]}}, "values": {"formation_energy_eV_per_atom": -1.071, "energy_above_hull_meV_per_atom": 0, "cohesive_energy_eV_per_atom": 3.36, "band_gap_eV": 2.04, "gap_is_direct": false, "least_direct_gap_eV": 2.16, "density_g_per_cm3": 4.31, "volume_Å3_per_atom": 36.96, "magnetic_order": "none", "dimensions_of_bonding": 3, "is_polar": false, "nearest_neighbours_Å": {"Ge–Se": 2.3, "Cs–Se": 3.51}, "neighbours": {"Cs1": "7 Se at 3.51 to 3.73 Å", "Cs2": "7 Se at 3.60 to 4.03 Å [2 more Se at 4.49 Å]", "Ge": "4 Se (2 at 2.30 and 2 at 2.45 Å) [GeSe₄ tetrahedron, angles 94 to 117°]", "Se1": "2 Ge at 2.45 Å (86° apart) and 4 Cs (2 at 3.73 and 2 at 4.03 Å)", "Se2": "1 Ge at 2.30 Å and 5 Cs at 3.51 to 3.73 Å", "Se3": "1 Ge at 2.30 Å and 5 Cs at 3.60 to 3.75 Å"}, "shortest_distances_of_other_pairs_Å": {"Ge–Ge": 3.34}, "lowest_mixture_of_other_formulas": [{"formula": "Cs4GeSe4", "space_group": "P-43n", "share_of_atoms": 0.5, "formation_energy_eV_per_atom": -1.231, "structure_is_by_analogy": true}, {"formula": "Cs2Ge2Se5", "space_group": "C2/c", "share_of_atoms": 0.5, "formation_energy_eV_per_atom": -0.845, "structure_is_from": "OQMD"}], "energy_above_that_mixture_meV_per_atom": -33}, "measured": ["Measured on Cs4Ge2Se6 (monoclinic): density 4.248 g/cm³ (X-ray density).", "Measured on Cs4Ge2Se6 (monoclinic): density 4.248 g/cm³ (calculated from X-ray cell)."], "notes_on_the_results": {"notes": ["DFT reaches this structure both by itself and after a learned potential has taken the relaxation's first steps. No distortion of lower symmetry was looked for, except any that an order of spins or orbitals brings, so the crystal may be unstable against one.", "The crystal's relaxation began in space group P-1 with 12 atoms in the primitive cell, and ended within 0.03 Å of the higher symmetry of space group C2/m.", "Through its 4 Se, Ge shares an edge with 1 Ge. That count leaves out Cs.", "Learned potentials relaxed some other structures of this formula and put them higher, and DFT didn't calculate them, so one may still be lower. The nearest is in space group P2_1/c, and is estimated to lie about 50 meV per atom higher.", "The relaxed crystal is itself among the listed phases, one from the Materials Project, and the Materials Project or the COD lists a sample in that entry's space group, which needn't be the relaxed crystal's.", "No moments survive from a start with parallel spins.", "The band gap is indirect, from Γ to the zone-boundary point k = (1, 0, −0.5). The least direct gap lies at the zone-boundary point k = (1, 0, −0.5). Here k is in the reciprocal axes of the conventional cell."], "on_the_method": {"known_error": "On compounds with a large volume per atom in our tests, it missed measured formation enthalpies by 0.06 eV per atom and volumes by 1.7% on average. Its competing phases and elements may have used any of our builds. Put on one zero, their energies agreed within 0.13 meV per atom in nine of ten, but about one magnetic run in fifty ended in another state."}}, "run_times": {"relaxation_and_ground_state": ["The learned potential PET-MAD, first guess at the structure, which DFT may not use (12 atoms): 11 s on 4 vCPUs (AMD EPYC).", "r²SCAN+rVV10 single point, 2 runs (12 atoms, 3×3×3 k-mesh, spin-polarised): 13 to 19 s each on 16 vCPUs (Intel Xeon).", "r²SCAN+rVV10 relaxation, 3 runs (12 atoms): from 17 s (3×3×3 k-mesh, 8 steps) to 33 s (100 k-points, 2 steps) on 16 vCPUs, summing to 67 s.", "r²SCAN+rVV10 single point with band energies, 3 runs (12 atoms, 3×3×3 k-mesh): from 14 s (bands at 31 k-points) to 24 s (bands at 120 k-points) on 16 vCPUs (Intel Xeon), summing to 54 s.", "Together these used 42 vCPU-minutes."]}}